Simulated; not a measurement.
{"material": "amorphous SiO₂/largely crystalline HfO₂ with an oxide layer of 50% Dy and 50% Hg", "family": "dipole layers between amorphous silica and largely crystalline hafnia", "design": {"dopant": "Hg", "codopant": "Dy", "share": 50}, "added_cations_1e14_per_cm2": {"Dy": 3.63, "Hg": 3.63}, "method": "Learned potentials made this structure. NEP89 quenched the two films, and PET-MAD relaxed them, and then, with every mass set to 25 u, melted the middle of the stack at 5000 K, held it at 3200 K for 4.5 ps, cooled it to 1400 K in 9 ps and then to 100 K, and relaxed it. r²SCAN in our DFT code at 500 eV (PAW, Γ point, dipole correction) then relaxed it for up to 12 steps, towards 0.12 eV/Å. Atoms tagged 0 stayed where the potentials put them, and those tagged 2 moved as one body. The undoped stacks' and crystalline oxides' values were calculated beforehand in our DFT code, with the same PAW files. A threshold shift is the vacuum step of a blank, which is the same stack with a layer of HfO₂, less this stack's. The learned potential is poor for open 4f shells, so it melted Y in place of Dy, and only the DFT relaxation tells the two apart. There Dy is trivalent, with its 4f electrons held in the core, so their levels are left out of the gap.", "check_against_measurements": "This method missed its check: for six elements, differences between mean shifts were 0.32 V off, where 0.25 was allowed and predicting no change gives 0.44. That supports a large change's direction, and not its size. The other quantities are unchecked. Measured with Dy alone, in other stacks: about −0.25 V from a 1 nm cap, of which an unknown share reached the interface (Van Elshocht et al., Journal of Vacuum Science and Technology B 27, 209, 2009). No measured shift was compared for Hg.", "limits": "There is no silicon channel, gate metal or fixed charge, and the layer was put at the interface by hand. The potentials have no explicit long-range electrostatics. PET-MAD's energies favour large dipoles more than r²SCAN's do, so it probably exaggerates differences between layers. The slab's free faces can set its gap. The melt's height is fixed by an assumed volume for each oxide, which the added thickness mostly repeats.", "note": "This is one small glass. Its step scatters from glass to glass by 0.6 to 1.2 V, depending on the layer, so only the mean of many is a prediction. A state's shares are as our DFT code divides it among the atoms, and another division would give other shares.", "caution": "Some of these results are doubtful; see the notes after them.", "zero_of_the_shifts": "The blank only adds HfO₂ to HfO₂, which should shift nothing, yet its vacuum step lies 0.26 ± 0.05 V from that of the stack with no layer, for an unknown cause. So the zero of these shifts is unsure by about that much, and those from the blank were mostly more negative than the measured ones.", "left_out_of_the_mean_because": "the gap was under 0.2 eV", "r2SCAN": {"vacuum_step_hafnia_less_silica_eV": -0.845, "slab_gap_eV": 0.007, "highest_filled_state_shares": {"Si": 0.01, "O": 0.55, "Hf": 0.01, "Hg": 0.42, "Dy": 0.01}, "lowest_empty_state_shares": {"Si": 0.0, "O": 0.88, "Hf": 0.04, "Hg": 0.07, "Dy": 0.0}, "threshold_shift_V": -1.237, "largest_force_left_eV_per_angstrom": 0.241, "dopants": {"Dy": {"effective_coordination_number": 4.99, "oxygen_bond_angstrom": 2.253, "share_of_its_oxygens_on_Si": 0.35, "share_of_its_oxygens_on_Hf": 0.65}, "Hg": {"effective_coordination_number": 2.76, "oxygen_bond_angstrom": 2.242, "share_of_its_oxygens_on_Si": 0.7, "share_of_its_oxygens_on_Hf": 0.1}}, "Si_O_Si_bridges": 40, "oxygens_on_one_Si": 16, "O_O_bonds": 0}, "structure_from_the_learned_potentials": {"cell_angstrom": [10.5, 10.5, 29.0], "elements": "Si Si Si O O Si O Si O O O O O Si O Si O Si O O O Si O O Si O O O O O Si Si Si O Si Si O Si O O O O Si O Si O O O O O Si Si O O O Si Si O O O Si O O Si O O O O O O O O Hf O O O Hf O O O O O O O O O O O Hf Hf O O O O Hf O Hf Hf Hf Hf Hf O O O O Hf O Hf O Hf Hf O O O O Hf O O Hf O Hf Hf Hf O O Hf Hf O Hf Hf O O O O Hf O O O O O O O O O O O O Hg O O Hg O O O O O Hg Dy Dy Dy Hg Dy", "tags": "100000100111101010100010000011111100110000011010001111111110111101101000122212212212222111111221112121211212122211211122211221112212212111221221111111111111111111", "positions_angstrom": [[2.341, 5.625, 10.834], [4.351, 6.326, 8.772], [2.448, 8.462, 7.924], [2.838, 4.144, 6.084], [7.627, 9.33, 5.226], [5.653, 1.527, 7.673], [4.926, 0.941, 8.994], [7.677, 0.293, 5.92], [6.146, 0.677, 6.354], [5.586, 7.363, 14.479], [9.775, 9.057, 15.648], [3.733, 6.334, 10.278], [1.614, 9.025, 11.94], [7.079, 5.138, 6.026], [9.703, 8.805, 12.971], [1.261, 4.443, 6.333], [2.437, 4.112, 10.214], [0.442, 7.311, 6.274], [3.149, 0.307, 10.834], [1.574, 8.473, 6.54], [0.241, 3.421, 5.532], [9.214, 2.897, 5.849], [9.009, 2.601, 11.948], [8.537, 1.519, 5.19], [8.112, 7.9, 5.856], [5.745, 7.101, 8.614], [7.882, 7.853, 7.477], [10.353, 6.924, 7.725], [0.275, 2.726, 10.046], [1.412, 8.479, 9.125], [0.239, 7.386, 9.332], [0.025, 9.23, 11.637], [4.754, 2.039, 14.793], [5.763, 1.236, 13.796], [7.291, 6.694, 8.466], [4.309, 4.074, 6.762], [7.612, 4.218, 16.693], [9.999, 8.057, 14.391], [3.362, 9.729, 8.272], [4.557, 2.524, 7.074], [8.149, 4.062, 5.464], [8.451, 0.153, 7.338], [8.473, 1.536, 8.206], [9.909, 8.298, 10.431], [3.351, 0.59, 9.248], [7.405, 5.312, 7.618], [0.938, 6.184, 10.186], [3.285, 7.091, 7.838], [7.002, 2.208, 8.276], [9.685, 7.836, 5.422], [6.547, 3.009, 16.684], [9.788, 1.724, 10.852], [8.086, 6.506, 9.84], [2.341, 5.771, 12.44], [1.942, 0.794, 13.254], [2.706, 10.188, 12.316], [0.116, 2.671, 16.312], [8.806, 1.155, 9.7], [1.059, 7.604, 14.586], [4.376, 4.826, 8.197], [1.944, 2.258, 14.002], [2.766, 5.278, 15.529], [10.452, 8.127, 20.225], [1.514, 3.269, 9.173], [0.984, 4.418, 7.953], [2.377, 1.875, 8.787], [1.519, 2.19, 15.602], [9.368, 2.627, 7.446], [7.806, 4.5, 19.446], [7.318, 6.586, 5.292], [1.026, 5.926, 5.696], [5.529, 4.662, 5.836], [1.33, 10.026, 19.696], [3.86, 6.429, 21.988], [6.347, 1.183, 23.747], [3.86, 9.929, 21.99], [6.59, 2.915, 19.79], [6.389, 6.43, 21.79], [1.142, 6.425, 21.811], [2.488, 6.985, 17.845], [6.346, 4.681, 23.744], [3.548, 1.175, 23.808], [5.151, 1.269, 20.1], [8.787, 8.177, 23.81], [1.102, 4.676, 23.767], [6.347, 8.186, 23.74], [9.116, 2.922, 21.996], [5.319, 9.958, 18.255], [6.748, 10.011, 19.656], [4.054, 8.272, 18.458], [2.553, 8.261, 19.967], [7.108, 4.867, 13.338], [5.166, 6.505, 18.062], [6.389, 9.936, 21.786], [2.399, 6.426, 23.391], [6.981, 9.561, 15.192], [1.415, 6.524, 19.642], [9.333, 4.794, 18.132], [10.234, 1.174, 22.291], [8.336, 0.011, 16.242], [7.64, 9.927, 23.375], [5.25, 8.099, 20.135], [1.144, 9.927, 21.81], [8.068, 9.696, 18.014], [5.365, 4.701, 20.211], [2.398, 2.925, 23.39], [10.423, 4.644, 20.017], [10.231, 4.674, 22.293], [7.735, 8.137, 19.974], [7.64, 6.427, 23.378], [2.398, 9.926, 23.391], [9.116, 9.925, 21.994], [0.264, 9.397, 18.075], [2.575, 1.202, 19.878], [6.391, 2.925, 21.788], [1.389, 2.906, 19.587], [10.239, 4.254, 16.023], [0.121, 1.167, 20.199], [7.639, 2.924, 23.377], [3.547, 8.176, 23.807], [4.978, 4.679, 22.271], [5.028, 9.441, 14.901], [6.521, 6.348, 19.565], [1.144, 2.921, 21.808], [3.862, 2.928, 21.992], [9.204, 8.102, 18.599], [3.956, 1.166, 18.352], [8.015, 6.529, 17.92], [4.977, 8.18, 22.269], [4.979, 1.179, 22.271], [2.735, 10.019, 18.057], [1.103, 8.178, 23.768], [8.786, 4.674, 23.808], [10.498, 6.469, 18.114], [10.232, 8.177, 22.293], [7.677, 1.276, 19.717], [2.837, 2.805, 17.99], [3.866, 8.606, 16.239], [1.103, 1.178, 23.768], [8.789, 1.173, 23.809], [5.542, 2.983, 17.997], [9.117, 6.426, 21.998], [3.546, 4.678, 23.806], [4.35, 0.874, 15.863], [3.918, 9.565, 13.183], [9.171, 6.668, 14.494], [9.602, 1.522, 15.857], [5.418, 3.351, 10.86], [2.417, 4.797, 19.504], [0.07, 2.897, 17.974], [3.929, 6.426, 13.72], [5.485, 3.362, 15.474], [10.395, 0.33, 11.4], [1.047, 3.383, 13.348], [3.527, 2.672, 13.974], [7.088, 1.537, 16.57], [7.6, 5.649, 11.604], [7.233, 5.968, 15.155], [1.622, 8.639, 16.498], [0.954, 5.272, 14.412], [7.356, 2.028, 12.885], [3.549, 4.908, 17.525]]}, "structure_after_r2SCAN": {"cell_angstrom": [10.5, 10.5, 29.0], "elements": "Si Si Si O O Si O Si O O O O O Si O Si O Si O O O Si O O Si O O O O O Si Si Si O Si Si O Si O O O O Si O Si O O O O O Si Si O O O Si Si O O O Si O O Si O O O O O O O O Hf O O O Hf O O O O O O O O O O O Hf Hf O O O O Hf O Hf Hf Hf Hf Hf O O O O Hf O Hf O Hf Hf O O O O Hf O O Hf O Hf Hf Hf O O Hf Hf O Hf Hf O O O O Hf O O O O O O O O O O O O Hg O O Hg O O O O O Hg Dy Dy Dy Hg Dy", "tags": "100000100111101010100010000011111100110000011010001111111110111101101000122212212212222111111221112121211212122211211122211221112212212111221221111111111111111111", "positions_angstrom": [[2.305, 5.588, 10.715], [4.351, 6.326, 8.772], [2.448, 8.462, 7.924], [2.838, 4.144, 6.084], [7.627, 9.33, 5.226], [5.653, 1.527, 7.673], [4.909, 0.962, 8.996], [7.677, 0.293, 5.92], [6.146, 0.677, 6.354], [5.722, 7.223, 13.985], [9.586, 8.43, 15.515], [3.706, 6.338, 10.26], [1.531, 8.87, 11.763], [7.079, 5.138, 6.026], [9.642, 8.798, 12.898], [1.261, 4.443, 6.333], [2.459, 4.084, 10.105], [0.442, 7.311, 6.274], [3.04, 0.297, 10.726], [1.574, 8.473, 6.54], [0.241, 3.421, 5.532], [9.214, 2.897, 5.849], [8.989, 2.597, 11.901], [8.537, 1.519, 5.19], [8.112, 7.9, 5.856], [5.745, 7.101, 8.614], [7.882, 7.853, 7.477], [10.353, 6.924, 7.725], [0.283, 2.715, 10.002], [1.417, 8.455, 9.124], [0.216, 7.387, 9.296], [-0.044, 9.208, 11.545], [4.735, 1.8, 14.349], [5.693, 0.92, 13.353], [7.291, 6.694, 8.466], [4.309, 4.074, 6.762], [7.626, 4.043, 16.169], [9.932, 7.717, 14.09], [3.362, 9.729, 8.272], [4.557, 2.524, 7.074], [8.149, 4.062, 5.464], [8.451, 0.153, 7.338], [8.473, 1.536, 8.206], [9.831, 8.317, 10.325], [3.328, 0.609, 9.169], [7.405, 5.312, 7.618], [0.886, 6.164, 10.156], [3.285, 7.091, 7.838], [7.002, 2.208, 8.276], [9.685, 7.836, 5.422], [6.644, 2.795, 16.056], [9.814, 1.723, 10.824], [8.1, 6.494, 9.825], [2.35, 5.6, 12.313], [1.965, 0.482, 13.172], [2.673, 9.979, 12.096], [0.23, 2.424, 15.86], [8.82, 1.14, 9.693], [1.002, 7.314, 14.186], [4.376, 4.826, 8.197], [1.979, 2.052, 13.594], [2.772, 5.063, 15.166], [10.654, 7.947, 19.558], [1.499, 3.24, 9.099], [0.984, 4.418, 7.953], [2.345, 1.863, 8.68], [1.697, 2.194, 15.205], [9.368, 2.627, 7.446], [8.018, 4.358, 18.86], [7.318, 6.586, 5.292], [1.026, 5.926, 5.696], [5.529, 4.662, 5.836], [1.589, 9.727, 19.101], [4.066, 6.24, 21.373], [6.553, 0.994, 23.132], [4.066, 9.74, 21.375], [6.771, 2.797, 19.193], [6.595, 6.24, 21.176], [1.348, 6.236, 21.197], [2.798, 6.694, 17.369], [6.552, 4.491, 23.13], [3.754, 0.986, 23.193], [5.352, 1.063, 19.489], [8.993, 7.988, 23.196], [1.308, 4.487, 23.153], [6.553, 7.996, 23.126], [9.322, 2.733, 21.381], [5.584, 9.754, 17.629], [6.967, 9.783, 19.07], [4.308, 8.07, 17.882], [2.784, 8.031, 19.413], [6.888, 4.675, 13.153], [5.489, 6.324, 17.364], [6.595, 9.747, 21.172], [2.605, 6.237, 22.776], [7.119, 9.334, 14.65], [1.611, 6.306, 19.079], [9.555, 4.631, 17.541], [10.44, 0.985, 21.676], [8.486, -0.21, 15.674], [7.846, 9.738, 22.76], [5.5, 7.907, 19.516], [1.35, 9.738, 21.195], [8.344, 9.675, 17.509], [5.543, 4.515, 19.532], [2.604, 2.736, 22.776], [10.642, 4.509, 19.394], [10.437, 4.485, 21.678], [7.967, 7.913, 19.244], [7.846, 6.238, 22.763], [2.604, 9.737, 22.777], [9.322, 9.736, 21.379], [0.564, 9.208, 17.437], [2.754, 0.981, 19.374], [6.597, 2.736, 21.173], [1.62, 2.728, 19.021], [10.195, 3.955, 15.545], [0.338, 0.958, 19.548], [7.845, 2.734, 22.762], [3.753, 7.987, 23.192], [5.184, 4.49, 21.657], [5.177, 9.231, 14.386], [6.774, 6.17, 18.939], [1.35, 2.731, 21.194], [4.068, 2.738, 21.377], [9.451, 7.956, 17.843], [4.144, 0.932, 17.747], [8.251, 6.338, 17.192], [5.183, 7.991, 21.654], [5.185, 0.99, 21.656], [3.0, 9.754, 17.544], [1.309, 7.989, 23.153], [8.992, 4.484, 23.194], [10.765, 6.285, 17.442], [10.438, 7.988, 21.678], [7.85, 1.121, 19.184], [3.037, 2.588, 17.483], [4.016, 8.362, 15.704], [1.309, 0.989, 23.153], [8.995, 0.984, 23.195], [5.733, 2.639, 17.417], [9.323, 6.237, 21.384], [3.752, 4.489, 23.191], [4.366, 0.694, 15.472], [3.938, 9.284, 12.787], [9.156, 6.31, 13.935], [9.905, 1.154, 15.351], [5.006, 3.626, 11.515], [2.637, 4.581, 18.978], [0.213, 2.686, 17.489], [4.035, 6.216, 13.438], [5.454, 3.138, 14.97], [10.39, 0.32, 11.394], [1.062, 3.097, 12.856], [3.571, 2.447, 13.433], [7.29, 1.391, 15.739], [7.538, 5.582, 11.52], [7.268, 5.963, 14.999], [1.849, 8.151, 16.013], [0.971, 4.989, 14.012], [7.35, 1.79, 12.637], [3.798, 4.674, 17.051]]}, "notes_on_the_results": {"known_limit": "Where our DFT code holds a lanthanide's 4f shell in the core, it uses pslibrary's PAW files with an added f projector. That projector was set by agreement with VASP, so a repeat in VASP isn't wholly independent. "}, "run_times": ["melt and quench of 2 cells with the learned potential PET-MAD, 64 runs (162 atoms): 2,277 to 5,205 s each on 4 vCPUs (AMD EPYC, Intel Xeon).", "r²SCAN relaxation in our DFT code, 122 runs (162 atoms): 187 to 1,549 s each on 16 vCPUs (AMD EPYC, Intel Xeon).", "HSE06 single point in our DFT code, 3 runs (162 atoms): 560 to 1,473 s each on 16 vCPUs (AMD EPYC, Intel Xeon)."]}